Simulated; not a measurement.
{"formula": "V3CrRh", "space_group": "C2/m", "property": "Bader charges", "method": {"name": "r²SCAN, with Bader's analysis of the density", "program": "our DFT code", "known_error": "In our tests on over 100 crystals, our DFT code's and VASP's mean charges of an element differed by 0.01 e in the median, and by about 0.3 e at most, in perchlorates, where our DFT code's match a calculation with all the electrons."}, "notes": ["Sites are numbered by element in the order of the structure's list, and are given only where an element's atoms differ by 0.05 e or more.", "A Bader charge is not an oxidation state: in a salt it's usually smaller, and in an alloy it also counts how the atoms share the space.", "Our own script averages the atoms' charges, and gives any maximum of the density on a bond between two like atoms of a non-metal or metalloid to those atoms.", "Electrons between the atoms, as in an electride, count as an atom's unless the density has a maximum there.", "The remaining notes are on the crystal's structure and ground state.", "r²SCAN puts the magnetic metals Cr, Fe and Co too low in energy beside many of their compounds, so one that has been made can seem unstable, most of all where that element is among its competing phases.", "r²SCAN can give a metal moments that are too large, or that the real one lacks, and can choose the wrong order."], "caution": "The crystal's structure or ground state is in some doubt; see the notes after the results.", "values": {"mean_charges_e": {"V": 0.53, "Cr": -0.23, "Rh": -1.36}, "charges_of_unlike_sites_e": {"V1": 0.46, "V2": 0.61, "V3": 0.52, "Rh1": -1.4, "Rh2": -1.31}, "mean_basin_volumes_Å3": {"V": 11.3, "Cr": 13.3, "Rh": 18.3}}, "structure": {"cell": {"a": 12.551, "b": 4.13, "c": 5.289, "beta": 106.91}, "sites": [["V", "4i", 0.2042, 0, 0.3017], ["V", "4i", 0.3973, 0, 0.1067], ["V", "4i", 0.3997, 0, 0.6055], ["Cr", "4i", 0.2052, 0, 0.8047], ["Rh", "2a", 0, 0, 0], ["Rh", "2c", 0, 0, 0.5]], "relaxed_in": "r²SCAN", "starting_structure": "a calculated one from the Alexandria database"}, "ground_state": {"method": "r²SCAN", "program": "our DFT code", "energy_above_hull_meV_per_atom": 133, "magnetic_order": "ferrimagnetic", "kind_of_order_is_decided_in_this_method": false}, "notes_on_the_results": {"notes": ["The remaining notes are on the crystal's structure and ground state.", "The magnetic order is undecided, since the lowest states are too close to rank with confidence."]}, "run_times": {"this_property": ["Our DFT code, r²SCAN single point with Bader charges (10 atoms, 768 k-points, spin-polarised): 78 s on 16 vCPUs (AMD EPYC)."]}}